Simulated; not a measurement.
{"formula": "HfTiF6", "space_group": "R-3m", "property": "electric field gradients and quadrupole couplings", "method": {"name": "r²SCAN+U (U = 1.4 eV on Ti)", "program": "dft", "known_error": "In our tests on 74 crystals, none a known magnet or with a U, 83 quadrupole couplings lay typically 10% from the measured ones, but small ones can be far off, and in four salts with nearly degenerate d orbitals Fe's Mössbauer splittings were mostly 1.6 to 3 times too large."}, "notes": ["The gradients are for atoms at rest. Vzz is the tensor's principal value of largest size. A coupling is the size of eQVzz/h, for the isotope's tabulated quadrupole moment Q (Stone, IAEA, INDC(NDS)-0833, 2021).", "Spin–orbit coupling is left out, which can move the gradients at and beside Hf. In our tests it moved some heavy elements' by next to nothing, and Bi's in Bi₂Se₃ by over half.", "The gradients are those of the magnetic state, whose order, uneven filling of the orbitals or slight distortion can give a site a gradient or an asymmetry that the structure's symmetry forbids. Where it makes a site's atoms differ, the largest is given. An NQR line leaves out the hyperfine field of that order, which would split it.", "The remaining notes are on the crystal's structure and ground state.", "In our tests on five chlorides and bromides, the gap in r²SCAN with a U was up to 1.5 eV too narrow. We have tested no fluoride, whose gap may be several eV too narrow.", "r²SCAN+U can choose the wrong magnetic order, or give one to a crystal that really has none.", "With a U, an order of the d orbitals can distort a crystal far more than it really does."], "caution": "The crystal's structure or ground state is in some doubt; see the notes after the results.", "values": {"sites": {"Hf": {"Vzz_1e21_V_per_m2": 0.67, "asymmetry": 0.01, "isotope": "177Hf", "quadrupole_coupling_size_MHz": 54.4, "highest_NQR_line_MHz": 11.7}, "Ti": {"Vzz_1e21_V_per_m2": 5.44, "asymmetry": 0.0, "isotope": "49Ti", "quadrupole_coupling_size_MHz": 32.5, "highest_NQR_line_MHz": 6.96}, "F": {"Vzz_1e21_V_per_m2": 6.24, "asymmetry": 0.12, "Vzz_axis": "along its bonds to Hf and Ti"}}}, "structure": {"cell": {"a": 5.86, "c": 14.165}, "sites": [["Hf", "3a", 0, 0, 0], ["Ti", "3b", 0, 0, 0.5], ["F", "18h", 0.1611, 0.8389, 0.0815]], "relaxed_in": "r²SCAN+U (U = 1.4 eV on Ti)", "starting_structure": "a calculated one from the Materials Cloud three-dimensional crystals database, as copied in the data set Massive Atomic Diversity"}, "ground_state": {"method": "r²SCAN+U", "program": "dft", "energy_above_hull_meV_per_atom": 33, "magnetic_order": "antiferromagnetic"}, "notes_on_the_results": {"notes": ["Among the atoms of F, Vzz lies along 3 different directions.", "By Löwdin's projections, F's p orbital along the axis of Vzz holds 1.82 electrons, and the two across it 1.90 each on average. These counts move charge from anions to cations, so they compare only between sites with like neighbours, and to about 0.03 electron. In our tests an imbalance of under 0.2 electron followed the gradient poorly.", "The remaining notes are on the crystal's structure and ground state.", "The crystal's structure is within 0.1 Å of space group Fm-3m.", "The crystal's relaxation began in space group Fm-3m with 8 atoms in the primitive cell, and didn't keep that symmetry.", "The electrons with a U may settle in several states, and this is the lowest that a search found in this cell."]}, "run_times": {"this_property": ["r²SCAN+U single point with electric field gradients (16 atoms, 200 k-points, spin-polarised): 34 s on 16 vCPUs (AMD EPYC).", "r²SCAN+U single point (16 atoms, 200 k-points, spin-polarised): 40 s on 16 vCPUs (AMD EPYC).", "Together these used 20 vCPU-minutes."]}}